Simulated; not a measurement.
{"formula": "RbLi2Cd2F7", "space_group": "I4/mmm", "property": "refractive index and optical absorption", "method": {"name": "r²SCAN by independent particles, moved to HSE06's gap, without excitons, local fields, phonons or spin–orbit coupling", "program": "dft", "known_error": "In our tests on 54 crystals with direct gaps over 1.2 eV, it missed the refractive index measured below the gap by 3% on average, while Abbe numbers were about a quarter too high, and absorption near the edge was often only half the measured."}, "notes": ["The onsets rest on HSE06's gap, which is too narrow in such halides, and leave out excitons, which lower a real edge and so take back part of that error. In our tests on five, that gap lay from 1.5 eV under the measured edge of absorption to 0.3 above it.", "The remaining notes are on the crystal's structure and ground state.", "The gap of a halide in r²SCAN is typically 25 to 35% too narrow, by our tests."], "values": {"refractive_index_at_long_wavelengths": 1.48, "electronic_permittivity": 2.18, "refractive_index_at_589_nm": 1.49, "birefringence_at_long_wavelengths": 0.0, "birefringence_at_589_nm": 0.0, "abbe_number": 77, "onset_of_direct_absorption_at_1_per_μm_eV": 7.05, "onset_above_band_gap_eV": 1.61, "onset_of_direct_absorption_at_10_per_μm_eV": 7.49, "direct_absorption_at_589_nm_per_μm": 0, "efficiency_of_an_ideal_solar_cell_0.5_μm_thick_by_direct_absorption_percent": 0.0}, "structure": {"cell": {"a": 4.368, "c": 17.7}, "sites": [["Rb", "2a", 0, 0, 0], ["Li", "4d", 0, 0.5, 0.25], ["Cd", "4e", 0, 0, 0.3761], ["F", "2b", 0, 0, 0.5], ["F", "4e", 0, 0, 0.2518], ["F", "8g", 0, 0.5, 0.1308]], "relaxed_in": "r²SCAN", "starting_structure": "a calculated one from the Alexandria database"}, "ground_state": {"method": "r²SCAN", "program": "dft", "energy_above_hull_meV_per_atom": 83, "magnetic_order": "none"}, "notes_on_the_results": {"notes": ["Every transition is moved up by 1.39 eV, which makes the least direct gap 7.02 eV, as in HSE06. The band gap in HSE06 is 5.44 eV, and without phonons nothing is absorbed between the two.", "The transition across r²SCAN's least direct gap, at Γ, is allowed: its Kane energy 2|p|²/m is 1.72 eV, as a mean over polarisations (2.6 across c and 0.00 along c). That is summed over the 2 transitions within about 0.03 eV of the lowest.", "Some polarisation reaches 1 per μm at 7.03 eV, and at 7.13 eV all of them do, a spread of 0.10 eV. By axis, it is first reached at 7.03 eV across c and 7.13 eV along c.", "Up to 14 eV, the mean ε₂, smoothed by 0.1 eV, has peaks of 1.4 at 8.8 eV, 1.1 at 10.9 eV, 1.2 at 12.1 eV and 1.1 at 13.7 eV."]}, "run_times": {"this_property": ["HSE06 single point with band energies (12 atoms, 75 k-points, bands at 3 k-points): 16 s on 16 vCPUs (Intel Xeon).", "r²SCAN single point with independent-particle optics (12 atoms, 100 k-points, 50-point k-mesh for the optics, 92 bands, k·p interpolation between the k-points): 35 s on 4 vCPUs (Intel Xeon).", "r²SCAN single point with independent-particle optics (12 atoms, 100 k-points, 1 k-point for the optics, 26 empty bands): 17 s on 4 vCPUs (Intel Xeon).", "Together these used 7.7 vCPU-minutes."]}}